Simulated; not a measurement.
{"formula": "Ba2CaAu4Ga3", "space_group": "P-4m2", "property": "electric field gradients and quadrupole couplings", "method": {"name": "r²SCAN", "program": "dft", "known_error": "These runs use's own PAW data, which differ from the ground state's."}, "notes": ["The gradients are for atoms at rest. Vzz is the tensor's principal value of largest size. A coupling is the size of eQVzz/h, for the isotope's tabulated quadrupole moment Q (Stone, IAEA, INDC(NDS)-0833, 2021). A site's number counts its element's sites in the structure's order.", "Spin–orbit coupling is left out, which can move the gradients at and beside Au. In our tests it moved some heavy elements' by next to nothing, and Bi's in Bi₂Se₃ by over half."], "caution": "Some of these results are doubtful; see the notes after them.", "structure": {"cell": {"a": 4.685, "c": 11.19}, "sites": [["Ba", "2g", 0, 0.5, 0.2703], ["Ca", "1a", 0, 0, 0], ["Au", "1c", 0.5, 0.5, 0.5], ["Au", "1d", 0, 0, 0.5], ["Au", "2g", 0, 0.5, 0.8461], ["Ga", "1b", 0.5, 0.5, 0], ["Ga", "2g", 0, 0.5, 0.6114]], "relaxed_in": "r²SCAN", "starting_structure": "a calculated one from the Alexandria database"}, "values": {"sites": {"Ba": {"Vzz_1e21_V_per_m2": 4.13, "asymmetry": 0.95, "isotope": "137Ba", "quadrupole_coupling_size_MHz": 23.6, "highest_NQR_line_MHz": 13.4}, "Ca": {"Vzz_1e21_V_per_m2": 2.75, "asymmetry": 0.0, "isotope": "43Ca", "quadrupole_coupling_size_MHz": 2.72, "highest_NQR_line_MHz": 0.582}, "Au1": {"Vzz_1e21_V_per_m2": 15.9, "asymmetry": 0.0, "Vzz_axis": "along c", "isotope": "197Au", "quadrupole_coupling_size_MHz": 211, "highest_NQR_line_MHz": 105}, "Au2": {"Vzz_1e21_V_per_m2": 6.19, "asymmetry": 0.0, "Vzz_axis": "along c", "isotope": "197Au", "quadrupole_coupling_size_MHz": 81.9, "highest_NQR_line_MHz": 40.9}, "Au3": {"Vzz_1e21_V_per_m2": 35.3, "asymmetry": 0.15, "Vzz_axis": "at right angles to c", "isotope": "197Au", "quadrupole_coupling_size_MHz": 467, "highest_NQR_line_MHz": 235}, "Ga1": {"Vzz_1e21_V_per_m2": 0.98, "asymmetry": 0.0, "isotope": "69Ga", "quadrupole_coupling_size_MHz": 4.04, "highest_NQR_line_MHz": 2.02}, "Ga2": {"Vzz_1e21_V_per_m2": -1.2, "asymmetry": 0.43, "isotope": "69Ga", "quadrupole_coupling_size_MHz": 4.96, "highest_NQR_line_MHz": 2.55}}}, "ground_state": {"method": "r²SCAN", "program": "dft", "energy_above_hull_meV_per_atom": 89, "magnetic_order": "none"}, "notes_on_the_results": {"notes": ["By Löwdin's projections in the DFT code, Au1's d orbitals hold 9.61 electrons, and dxy + dx²−y² − (dxz + dyz)/2 − dz² is −0.01, with z along the axis of Vzz; Au2's d orbitals hold 9.62 electrons, and dxy + dx²−y² − (dxz + dyz)/2 − dz² is 0.00, with z along the axis of Vzz; Au3's d orbitals hold 9.63 electrons, and dxy + dx²−y² − (dxz + dyz)/2 − dz² is −0.01, with z along the axis of Vzz. These counts move charge from anions to cations, so they compare only between sites with like neighbours, and to about 0.03 electron. A positive imbalance makes Vzz more positive, but uneven p orbitals, which aren't counted, often outweigh it.", "The gradient at Au1, Au2 and Au3 is less sure than the known error says. Those of linear gold(I) were 11 to 38% too small, and those of square-planar gold(III) up to 1.9 mm/s off, most of all where the measured one is near zero.", "At Ba, Ca, Ga1 and Ga2, a coarser mesh of k-points may change the gradient by up to a quarter, or by 0.04 × 10²¹ V/m² where it is small.", "Where the asymmetry is near 1, Vzz's sign and axis say little."]}, "run_times": {"this_property": ["r²SCAN single point with electric field gradients (10 atoms, 1,620 k-points): 3.4 min on 4 vCPUs (Intel Xeon).", "r²SCAN single point with electric field gradients on a coarser k-mesh as a check (10 atoms, 768 k-points): 46 s on 4 vCPUs (Intel Xeon).", "r²SCAN single point (10 atoms, 384 k-points): 42 s on 4 vCPUs (AMD EPYC).", "Together these used 19 vCPU-minutes."]}}